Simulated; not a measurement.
{"formula": "BaCaMgSbP", "space_group": "Cmc2_1", "property": "piezoelectric response", "method": {"name": "r²SCAN+rVV10, from the Berry phases and stresses of strained cells, the Born charges and the vibrations at Γ, at 0 K, with the response to a field in r²SCAN", "program": "dft", "known_error": "In our tests of r²SCAN on three crystals like wurtzite, d₃₃ was 2 to 20% from the measured one, and a soft crystal's coefficients, or those whose electrons' and atoms' parts largely cancel, can be much further off."}, "notes": ["The coefficients are the independent ones of one domain, in Voigt's notation, with x along a and y in the plane of a and b. e is for a held strain, and d for a free crystal. Both change sign in the inverted crystal.", "The values leave out spin–orbit coupling.", "The remaining notes are on the crystal's structure and ground state.", "Without spin–orbit coupling, a narrow gap in r²SCAN+rVV10 of a compound of Sb, Te, Hg or Tl can be too wide as well as too narrow."], "values": {"largest_longitudinal_e_C_per_m2": 0.61, "largest_longitudinal_d_pC_per_N": 15.9, "largest_shear_d_pC_per_N": 34.5, "size_of_hydrostatic_d_pC_per_N": 4.4, "largest_longitudinal_g_mV_m_per_N": 103, "largest_thickness_coupling_k2_percent": 4.2, "largest_shear_thickness_coupling_k2_percent": 11.0, "largest_clamped_film_e31f_C_per_m2": 1.07, "largest_harvesting_figure_GPa": 7.7, "e_C_per_m2": {"e15": 0.01, "e24": 0.39, "e31": -0.18, "e32": 0.93, "e33": -0.28}, "d_pC_per_N": {"d15": 0.3, "d24": 21.8, "d31": -7.1, "d32": 25.1, "d33": -13.5}, "elastic_constants_GPa": {"C11": 90.4, "C12": 33.9, "C13": 28.4, "C22": 61.1, "C23": 26.5, "C33": 55.1, "C44": 17.7, "C55": 32.8, "C66": 40.5}}, "structure": {"cell": {"a": 4.514, "b": 17.364, "c": 7.668}, "sites": [["Ba", "4a", 0, 0.2166, 0], ["Ca", "4a", 0, 0.0333, 0.3654], ["Mg", "4a", 0, 0.4073, 0.1951], ["Sb", "4a", 0, 0.4344, 0.5741], ["P", "4a", 0, 0.1574, 0.6087]], "relaxed_in": "r²SCAN+rVV10", "starting_structure": "a calculated one from the Open Quantum Materials Database"}, "ground_state": {"method": "r²SCAN+rVV10", "program": "dft", "energy_above_hull_meV_per_atom": 21, "magnetic_order": "none"}, "notes_on_the_results": {"notes": ["The longitudinal e is largest in size along (x, y, z) = (0.00, 0.85, 0.53), at +0.61 C/m². Of that, −0.02 comes from the electrons with the atoms held, and +0.63 from the atoms' shifts.", "A plate's most nearly longitudinal thickness vibration has a coupling k² of up to 4.2%, with the plate's normal along (x, y, z) = (0.00, 0.84, 0.55). Along it, the static permittivity with the cell held is 15.9, and the stiffness against stretching is 61 GPa. A shear thickness vibration's k² is up to 11.0%, with the normal along (x, y, z) = (0.00, 0.51, 0.86). Its motion is along (x, y, z) = (0.00, 0.82, −0.57), with an e of 0.54 C/m² in size and a stiffness at zero field of 16.1 GPa. The static permittivity along that normal is 16.4.", "In a film that its substrate holds in the plane, the transverse coefficient e₃₁,f, which is the charge on its faces for a stretch in the plane, is up to 1.07 C/m² in size, with the film's normal along c. With that normal, e₃₁,f is +1.07 C/m² for a stretch along (x, y, z) = (0.00, 1.00, 0.00), against −0.03 for one across that. Of the +1.07, −0.04 comes from the electrons with the atoms held, and +1.11 from the atoms' shifts, to which the vibration at 46 cm⁻¹ (55% Ba and 36% Sb, by kinetic energy) gives +0.81. The harvesting figure e₃₁,f²/ε is up to 7.7 GPa, with the normal along c, where the film's relative permittivity is 16.8.", "In size, the largest longitudinal d is 15.9 pC/N, along (x, y, z) = (0.00, 0.86, 0.51). The largest voltage coefficient g of a plate with electrodes on its faces, which is d over the free crystal's permittivity, both along its normal, is 103 mV m/N, along (x, y, z) = (0.00, 0.87, 0.49). The largest shear coefficient of any cut is 34.5 pC/N in size, with the field along (x, y, z) = (0.00, 0.52, 0.85), and the shear in a plane that contains the field. The hydrostatic coefficient, which is the polarisation that an equal pressure on all sides gives, is 4.4 pC/N in size. For a field along the polar axis, in whichever sense gives the larger result, the least of the three principal strain coefficients is −13.5 pC/N."]}, "run_times": {"this_property": ["r²SCAN+rVV10 finite-difference Γ-point phonons with their ground state (10 atoms, 80 k-points): 99 s on 16 vCPUs (AMD EPYC).", "r²SCAN DFPT permittivity and Born charges with their ground state (10 atoms, 80 k-points, 270-point k-mesh for the density and further k-points of its own for the field's response): 75 s on 16 vCPUs (AMD EPYC).", "r²SCAN+rVV10 single point with Berry-phase polarisation, 7 runs (10 atoms, 320 k-points): 15 to 24 s each on 16 vCPUs (AMD EPYC), summing to 2.1 min.", "Together these used 81 vCPU-minutes."]}}